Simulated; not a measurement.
{"formula": "CsLu7S11", "space_group": "Cmce", "property": "relaxed structure and ground state", "method": {"name": "PBE+D3", "program": "dft", "in_general": "The crystal is relaxed with density functional theory in a plane-wave PAW code, using PBE+D3, with spin. That is PBE, a GGA functional, with the D3(BJ) correction for dispersion forces. DFT starts from a learned potential's guess (PET-MAD or PET-OMat) where that lies near the starting structure, and from the starting structure too where the guess goes far. A few collinear magnetic orders are tried wherever a moment survives, and the relaxation keeps the starting symmetry unless such an order lowers it. All this is at 0 K, for perfectly ordered crystals, without zero-point energy, spin–orbit coupling or a Hubbard U."}, "values": {"volume_Å3_per_atom": 24.6, "density_g_per_cm3": 6.08, "formation_energy_eV_per_atom": -2.071, "band_gap_eV": 1.77, "least_direct_gap_eV": 1.87, "magnetic_order": "none"}, "structure": {"cell": {"a": 15.107, "b": 13.269, "c": 18.653}, "sites": [["Cs", "8f", 0, 0.0883, 0.0925], ["Lu", "8c", 0.25, 0.25, 0], ["Lu", "8d", 0.3763, 0, 0], ["Lu", "8f", 0, 0.0963, 0.6755], ["Lu", "16g", 0.1271, 0.174, 0.3272], ["Lu", "16g", 0.2434, 0.08, 0.8411], ["S", "8e", 0.25, 0.2624, 0.25], ["S", "8f", 0, 0.0748, 0.4101], ["S", "8f", 0, 0.2369, 0.2458], ["S", "16g", 0.1257, 0.1619, 0.5824], ["S", "16g", 0.1266, 0.1726, 0.9169], ["S", "16g", 0.1292, 0.0019, 0.7456], ["S", "16g", 0.2456, 0.086, 0.4176]], "relaxed_in": "PBE+D3", "starting_structure": "a measured one from the Crystallography Open Database", "before_relaxation": {"space_group": "Cmce", "cell": {"a": 15.228, "b": 13.357, "c": 18.777}, "sites": [["Cs", "8f", 0, 0.0896, 0.0911], ["Lu", "8c", 0.25, 0.25, 0], ["Lu", "8d", 0.3768, 0, 0], ["Lu", "8f", 0, 0.0969, 0.6758], ["Lu", "16g", 0.1271, 0.1743, 0.3265], ["Lu", "16g", 0.2432, 0.0795, 0.8411], ["S", "8e", 0.25, 0.2638, 0.25], ["S", "8f", 0, 0.0742, 0.4089], ["S", "8f", 0, 0.2363, 0.246], ["S", "16g", 0.1264, 0.1603, 0.5821], ["S", "16g", 0.1277, 0.1727, 0.9165], ["S", "16g", 0.1295, 0.0023, 0.7449], ["S", "16g", 0.2438, 0.0862, 0.4177]]}}, "measured": ["Measured at an unlisted temperature: a = 15.228 Å, b = 13.357 Å and c = 18.777 Å (Lin et al., Inorganic Chemistry, 2012; COD 4328906). The relaxed volume is 2.1% smaller. In the measured cell, the relaxed fractional coordinates put every atom within 0.04 Å of its measured place."], "notes_on_the_results": {"notes": ["Relaxed CsLu₇S₁₁: space group Cmce, 76 atoms in the primitive cell, 24.60 Å³ per atom, 6.08 g/cm³", "Neighbours: Cs has 11 S at 3.47 to 3.96 Å. Lu1, Lu2, Lu3, Lu4 and Lu5 have 6 S at 2.57 to 2.79 Å [LuS₆ octahedron, angles 83 to 99°]. S1 has 4 Lu (2 at 2.63 and 2 at 2.70 Å). S2 has 5 Lu (2 at 2.70, 1 at 2.78 and 2 at 2.79 Å). S3 has 3 Lu (1 at 2.57 and 2 at 2.58 Å) and 1 Cs at 3.47 Å. S4, S6 and S7 have 4 Lu at 2.63 to 2.72 Å and 1 Cs at 3.79 to 3.85 Å. S5 has 3 Lu (1 at 2.57 and 2 at 2.63 Å) and 2 Cs at 3.95 and 3.96 Å. The shortest Lu–Lu distance is 3.40 Å.", "Formation energy: −2.071 eV per atom, from bcc Cs (space group Im-3m), hcp Lu (space group P6_3/mmc) and orthorhombic S₈ (space group Fddd).", "Magnetism: no moments survive from a start with parallel spins.", "Band gap (PBE+D3): 1.77 eV, indirect, from Γ to the zone-boundary point k = (1, 0, 0). The least direct gap is 1.87 eV, at the zone-boundary point k = (1, 0, 0). Here k is in the reciprocal axes of the conventional cell."]}, "run_times": {"this_calculation": ["The learned potential PET-MAD, first guess at the structure, which DFT may not use (76 atoms): 10 s on 4 vCPUs (Intel Xeon).", "PBE+D3 single point, 2 runs (76 atoms): 43 s (8 k-points, spin-polarised) and 54 s (32 k-points) on 16 vCPUs (AMD EPYC).", "PBE+D3 relaxation (76 atoms, 8 k-points, 5 steps): 56 s on 16 vCPUs (Intel Xeon).", "PBE+D3 single point with band energies, 2 runs (76 atoms, 8 k-points): 54 s (bands at 8 k-points) and 63 s (bands at 12 k-points) on 16 vCPUs.", "s-dftd3, D3 dispersion energies at several volumes (76 atoms): 1 s on 4 vCPUs (Intel Xeon).", "Together these used 73 vCPU-minutes."]}}